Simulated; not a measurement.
{"formula": "HfTiS4", "space_group": "P2/m", "property": "effective masses", "method": {"name": "r²SCAN+rVV10 without spin–orbit coupling or phonons, as the bare bands' conductivity masses, averaged over each edge's carriers at 300 K", "program": "The DFT code and BoltzTraP2 26.3.1"}, "notes": ["The layers lie in the ab plane.", "A carrier's mass is the harmonic mean over directions.", "The distance to the next band is the least at one k-point, among the states within 0.1 eV of the edge.", "Coordinates of k are in the reciprocal axes of the conventional cell."], "caution": "Some of these results are doubtful; see the notes after them.", "structure": {"cell": {"a": 6.107, "b": 3.527, "c": 5.803, "beta": 90.07}, "sites": [["Hf", "1a", 0, 0, 0], ["Ti", "1e", 0.5, 0.5, 0], ["S", "2m", 0.344, 0, 0.2415], ["S", "2n", 0.1769, 0.5, 0.7517]], "relaxed_in": "r²SCAN+rVV10", "starting_structure": "a calculated one from the Alexandria database"}, "values": {"electron_mass_mₑ": 0.78, "electron_masses_by_direction_mₑ": {"along b": 0.43, "at 3° from a": 0.92, "at 3° from the normal to the ab plane": 2.3}, "electron_mass_within_layers_mₑ": 0.59, "electron_density_of_states_mass_mₑ": 1.5, "effective_density_of_conduction_states_at_300_K_per_cm3": 4.7e+19, "conduction_bottom_at": "zone-boundary point k = (0, 0, 0.5)", "distance_to_the_next_conduction_band_eV": 0.09, "hole_mass_mₑ": 0.65, "hole_masses_by_direction_mₑ": {"along c": 0.28, "along a": 2.0, "along b": 2.0}, "hole_mass_within_layers_mₑ": 2.0, "hole_density_of_states_mass_mₑ": 2.7, "effective_density_of_valence_states_at_300_K_per_cm3": 1.1e+20, "valence_top_at": "near k = (0.17, 0.02, 0)", "distance_to_the_next_valence_band_eV": 0.0}, "ground_state": {"method": "r²SCAN+rVV10", "program": "dft", "energy_above_hull_meV_per_atom": 18, "magnetic_order": "none"}, "notes_on_the_results": {"notes": ["HSE06 puts the conduction bottom at zone-boundary point k = (0.5, 0.5, −0.5), so the electrons' masses may differ from these.", "With spin–orbit coupling the valence top is at Γ, so the holes' masses may differ from these.", "The gap of these bands, 0.56 eV, is well under HSE06's with spin–orbit coupling, 1.08, so a light band's mass is probably too light.", "The remaining notes are on the crystal's structure and ground state.", "At its size, the gap in r²SCAN+rVV10 is typically 20 to 40% too narrow, by our tests, and can be under half the real one."], "on_the_method": {"known_error": "These bands' gap is far from HSE06's, which our tests don't cover, and a light band's mass can then be off by a factor of two or more."}}, "run_times": {"this_property": ["r²SCAN+rVV10 single point with band energies, 2 runs (6 atoms, 180 k-points): 10 s (bands at 1 k-point) and 14 s (bands at 117 k-points) on 4 vCPUs (AMD EPYC).", "r²SCAN+rVV10 single point with band energies, 4 runs (6 atoms, 180 k-points): from 6 s (bands at 256 k-points) to 9 s (bands at 320 k-points) on 16 vCPUs (AMD EPYC), summing to 28 s.", "BoltzTraP2, band interpolation and Boltzmann transport (6 atoms, 5 bands, 619 irreducible k-points): 8 s on 4 vCPUs (AMD EPYC).", "Together these used 9.6 vCPU-minutes."]}}